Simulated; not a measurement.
{"formula": "Bi2Cu(SeO3)4", "space_group": "P2_1/c", "property": "magnetic ground state among collinear orders", "method": {"name": "r²SCAN", "program": "dft", "known_error": "On insulators without a U in our tests, it told rightly whether a magnet has a net moment or is an antiferromagnet in 124 of 135, missed measured ordered moments by 0.4 μB on average, and gave an order to 9 of 22 that really have none. Its competing phases and elements may have used one too. Put on one zero, their energies agreed within 0.13 meV per atom in nine of ten, but about one magnetic run in fifty ended in another state."}, "notes": ["The moments are spins alone, and a site's is that within a sphere whose radius is about 0.4 of its atom's shortest bond.", "A label such as O1 counts that element's sites, in the structure's order.", "The values with spin–orbit coupling rest on a further run, with no atom moved and the spins started along c. All the others leave it out."], "caution": "Some of these results are doubtful; see the notes after them.", "structure": {"cell": {"a": 10.625, "b": 7.289, "c": 8.163, "beta": 110.78}, "sites": [["Bi", "4e", 0.4017, 0.1196, 0.2517], ["Cu", "2a", 0, 0, 0], ["Se", "4e", 0.1314, 0.1659, 0.3864], ["Se", "4e", 0.3096, 0.672, 0.3576], ["O", "4e", 0.0476, 0.1321, 0.8276], ["O", "4e", 0.1471, 0.1117, 0.1872], ["O", "4e", 0.2959, 0.2247, 0.4784], ["O", "4e", 0.3151, 0.6155, 0.5623], ["O", "4e", 0.408, 0.5158, 0.306], ["O", "4e", 0.42, 0.6441, 0.9172]], "relaxed_in": "r²SCAN", "starting_structure": "a calculated one from the Materials Project"}, "values": {"magnetic_order": "ferromagnetic", "kind_of_order_is_decided_in_this_method": false, "net_moment_μB_per_formula_unit": 1.0, "magnetisation_T": 0.039, "site_moments_μB": {"Cu": 0.67, "O1": 0.07, "O2": 0.08}, "with_spin_orbit": {"sizes_of_spin_moments_μB": {"Cu": 0.67}, "net_spin_moment_μB_per_formula_unit": 1.0}, "without_it_on_the_same_k_points": {"sizes_of_spin_moments_μB": {"Cu": 0.67}, "net_spin_moment_μB_per_formula_unit": 1.0}, "list_of_orders": [{"order": "parallel spins", "energy_meV_per_magnetic_atom": 0}, {"order": "spins opposed in none of the Cu–Cu pairs at 5.47 Å, none at 7.29 Å and all at 10.59 Å", "energy_meV_per_magnetic_atom": 0.0}, {"order": "spins opposed in half of the Cu–Cu pairs at 5.47 Å, none at 7.29 Å and half at 10.59 Å", "energy_meV_per_magnetic_atom": 0.3}, {"order": "spins opposed in half of the Cu–Cu pairs at 5.47 Å, all at 7.29 Å and half at 10.59 Å", "energy_meV_per_magnetic_atom": 0.3}, {"order": "spins opposed in all of the Cu–Cu pairs at 5.47 Å, none at 7.29 Å and all at 10.59 Å", "energy_meV_per_magnetic_atom": 0.5}]}, "ground_state": {"method": "r²SCAN", "program": "dft", "energy_above_hull_meV_per_atom": 0}, "notes_on_the_results": {"notes": ["By their coarse meshes of k-points, the list's energies can be several meV off.", "The lowest orders that were compared lie within 1 meV per magnetic atom of each other, so in this method the crystal would order only below about 10 K, if at all, unless other pairs of spins couple more strongly.", "The magnetic order is undecided, since the lowest states are too close to rank with confidence. One of them has opposed spins and no net moment, and the values are for another.", "This is the lowest state found from seven collinear starts. The list's distances and energies, per Cu, are from rougher runs with fewer k-points, on the structure relaxed from parallel spins. With the full k-points, and relaxed only where that promised a gain, the best other state lies within 0.1 meV per Cu of it. In the rougher runs, an opposed order at +0.5 meV per Cu has a gap in r²SCAN that is 0.20 eV wider than parallel spins'. The list leaves out further states, from +0.5 up.", "Without a U, the gap in r²SCAN of a compound with moments on an open d shell can be several times too narrow."]}}